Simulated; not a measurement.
{"formula": "ZrO2", "space_group": "P2_1/c", "property": "point defect", "of": {"defect": "F on O's site", "site": ["O", "4e", 0.4313, 0.1674, 0.6551]}, "method": {"name": "DD-RSH-CAM supercell at one k-point, with the atoms relaxed from where r²SCAN left them after a search in PBEsol, and corrected for its size, with r²SCAN's changes of energy in a larger supercell of 144 atoms", "program": "VASP 6.6.1, with our DFT code for the band gap and the permittivities, and pydefect 0.10.1 for the correction", "known_error": "Seventeen donors' levels were 0.19 eV from measured ones on average, but the six deeper than 0.1 eV were 0.4 off and the worst 1.7; those tests had no larger supercell and no relaxation in the hybrid."}, "notes": ["Only the nearest neighbours are listed, so longer bonds may be left out. An element's sites are numbered in the order in which the structure lists them.", "The remaining notes are on the crystal's structure and ground state.", "The gap in r²SCAN is typically 20 to 30% too narrow, by our tests."], "values": {"host_band_gap_eV": 6.27, "stable_charges": [1, 0], "further_charges_may_be_stable": true, "transition_levels": [{"charges": "+1/0", "above_valence_band_eV": 5.82, "below_conduction_band_eV": 0.46}], "capture_of_a_carrier": {"charge_before": 0, "captures": "hole", "zero_phonon_line_eV": 5.82, "relaxation_energy_eV": 0.93, "mean_phonon_energy_meV": 71, "huang_rhys_factor": 13.1, "classical_barrier_to_nonradiative_capture_eV": 6.44, "emission_peak_if_radiative_eV": 4.89, "emission_width_at_300_K_eV": 0.64}}, "structure": {"cell": {"a": 5.154, "b": 5.225, "c": 5.332, "beta": 99.41}, "sites": [["Zr", "4e", 0.2239, 0.0422, 0.2903], ["O", "4e", 0.0503, 0.7427, 0.5222], ["O", "4e", 0.4313, 0.1674, 0.6551]], "relaxed_in": "r²SCAN", "starting_structure": "a measured one from the Crystallography Open Database"}, "ground_state": {"method": "r²SCAN", "program": "our DFT code", "energy_above_hull_meV_per_atom": 0, "magnetic_order": "none"}, "notes_on_the_results": {"notes": ["Charges from +1 to −1 were calculated, in a supercell of 72 atoms whose images lie 9.6 Å apart. There, at one mean-value k-point, away from Γ, VASP relaxed 23 defect structures with PBEsol, and then, with r²SCAN, the best at each charge that the defect held. A relaxation stops, often at its first step in the second functional, once it is predicted to gain under 4 meV more in the first or 8 meV in the second, and that gain is counted. One that runs out of steps may have up to 50 meV left. The size correction (after Kumagai and Oba) uses a static permittivity of 17 to 23 by axis. Each of two sites of O had its own search through the charges. The numbers here are for the site O2, on which the defect costs least in r²SCAN, to within 0.05 eV, at a charge of 0.", "VASP then relaxed the perfect cell and two of the defect's structures in DD-RSH-CAM, on the same lattice. The perfect cell's atoms moved by up to 0.05 Å, which gained 0.12 eV, and the defect's structures were given the same moves beforehand. The valence-band top is the perfect cell's highest level, moved by r²SCAN's step from its k-point to the true top. The gap of 6.27 eV is DD-RSH-CAM's by our DFT code on r²SCAN's structure, plus the 0.11 eV by which relaxing widened it at the cell's k-point. DD-RSH-CAM's share of exact exchange falls from 100% at short range to 21% at long range, which is the inverse of the crystal's electronic permittivity, and is half way between at 0.3 Å. Where a band edge is made of d levels whose shell isn't full, DD-RSH-CAM's gap can be far too wide: by 1 to 3 eV in the monoxides from MnO to NiO (Liu et al., 2020, J. Phys.: Condens. Matter 32, 015502). In our tests it is 0.7 eV too wide in TiO₂, whose shell is empty, and in LiCoO₂, whose cobalt has no moment, it is 6.5 eV where HSE06 gives 4.2.", "With r²SCAN, VASP also relaxed the states that are stable or nearly so in a larger supercell, of 144 atoms whose images lie 12.5 Å apart, and corrected them likewise. That changed their energies by +0.01 eV at +1 and 0.00 eV at 0. DD-RSH-CAM wasn't run in that cell, and its energies at those charges are given the same changes.", "As the Fermi level rises through the gap, the defect's charge goes from +1 to 0. (+1/0) lies 5.82 eV above the valence-band top and 0.46 eV below the conduction-band bottom. No negative state was found to be stable in the gap (but no starting structure put a second electron into the first one's distortion).", "Counting from the valence-band top, the study from r²SCAN's energies, in HSE06's gap of 5.2 eV, has (+1/0) at 4.80 eV. That puts (+1/0) 0.41 eV below HSE06's conduction-band bottom. That study's energy at a charge of 0 isn't plain r²SCAN's, whose self-interaction tends to spread a carrier. The trapped electron's energy is taken from its orbital, as calculated in the same structure without that carrier.", "At a charge of +1, it has 3 Zr at 2.17 to 2.29 Å and 2 O at 2.49 to 2.54 Å, where O had 3 Zr at 2.05 to 2.14 Å and 2 O at 2.53 to 2.57 Å. At a charge of 0, with one unpaired electron and 63% of the atoms' spin on one Zr, it has 3 Zr at 2.13 to 2.28 Å and 2 O at 2.50 to 2.56 Å, where O had 3 Zr at 2.05 to 2.14 Å and 2 O at 2.53 to 2.57 Å.", "The defect's own relaxation in DD-RSH-CAM gained 0.01 eV at +1 and 0.02 eV at 0. With self-interaction taken out, the study in r²SCAN traps an electron 0.41 eV from the conduction-band bottom, at a charge of 0. Methods can differ by half an eV or more on such a carrier, even on one structure.", "At a charge of 0 the defect can capture a hole from the valence-band top, which frees 5.82 eV. The atoms then move, by 1.5 amu^½ Å in mass-weighted distance, and give 0.93 eV to phonons, so the emission peaks at 4.89 eV. Of that relaxation, 0.33 eV is the correction for the cell's size, mostly for the ions' polarisation beyond it. The motion and its forces are only those within the cell. By the forces that set off that motion, the phonons' mean energy is 71 meV, and so the Huang–Rhys factor is 13. That makes the band 0.60 eV wide at half its height in the cold, and 0.64 eV at 300 K. The two states' parabolas cross 6.4 eV up, which is the classical barrier to capture without light. Any error in DD-RSH-CAM's gap passes into these energies. Stiff modes rule the phonons' mean energy, so the Huang–Rhys factor is a lower bound. This hybrid's light wasn't checked against measurement.", "The levels on the other site are only for information, and are from r²SCAN's energies in the first supercell, counted from HSE06's valence-band top. On O1 it costs 0.48 eV more in mid-gap, and has (+1/0) at 4.88 eV."]}, "run_times": {"this_property": ["Our DFT code, r²SCAN DFPT permittivity and Born charges with their ground state (12 atoms, 72 k-points, further k-points of its own for the field's response): 9 s on 16 vCPUs (Intel Xeon).", "Our DFT code, RPA@r²SCAN dielectric matrix at one q-point with its ground state (12 atoms, 4 k-points, 1,272 empty bands, 150 eV screening cutoff): 15 s on 16 vCPUs (AMD EPYC).", "Our DFT code, DD-RSH-CAM single point (12 atoms, 40 k-points): 30 s on 16 vCPUs (Intel Xeon).", "Our DFT code, DD-RSH-CAM's screened stand-in single point with band energies (12 atoms, 40 k-points, bands at 5 k-points): 45 s on 16 vCPUs (AMD EPYC).", "Our DFT code, r²SCAN single point (12 atoms, 72 k-points): 8 s on 4 vCPUs (AMD EPYC).", "Our DFT code, HSE06 single point with band energies (12 atoms, 40 k-points, bands at 5 k-points): 29 s on 16 vCPUs (AMD EPYC).", "Our DFT code, r²SCAN single point with band energies (12 atoms, 126 k-points, bands at 4 k-points): 7 s on 4 vCPUs (AMD EPYC).", "Our DFT code, r²SCAN DFPT Γ-point phonons, permittivity and Born charges with their ground state (12 atoms, 72 k-points, further k-points of its own for the field's response): 28 s on 16 vCPUs (Intel Xeon).", "pydefect, finite-size charge corrections, 38 runs: 2 to 3 s each on 4 vCPUs, summing to 91 s.", "Its runs, timed or not, include those on the perfect crystal, and the semilocal search for the defect's structures."]}}